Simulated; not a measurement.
{"formula": "Sr2CuCl6", "space_group": "P2_1/c", "property": "relaxed structure and formation energy", "method": {"name": "r²SCAN+rVV10", "program": "dft"}, "notes": ["A learned potential took the relaxation's first steps, and DFT finished it. No distortion of lower symmetry was looked for, except any that an order of spins or orbitals brings, so the crystal may be unstable against one.", "The hull is built from a list of measured and predicted phases of these elements, in the same method. Most of those were relaxed by a learned potential and then loosely by DFT, which in a few left the potential's cell as it was.", "In our tests the cohesive energies of 22 transition metals missed by 0.4 eV per atom on average, and a compound carries its elements' errors in proportion.", "A label such as Cl1 counts that element's sites, in the structure's order.", "The formation energy is relative to fcc Sr (ferromagnetic in r²SCAN+rVV10, unlike the real metal; the moments lower that metal by about 8 meV per Sr atom), fcc Cu and Cl₂ molecules.", "Our list of phases has no other structure of this formula, so none was compared.", "Without a U, the gap in r²SCAN+rVV10 of a compound with moments on an open d shell can be several times too narrow.", "r²SCAN+rVV10 can choose the wrong magnetic order, or give one to a crystal that really has none."], "caution": "Some of these results are doubtful; see the notes after them.", "values": {"formation_energy_eV_per_atom": -2.217, "energy_above_hull_meV_per_atom": 6, "cohesive_energy_eV_per_atom": 3.98, "band_gap_eV": 1.02, "gap_is_direct": false, "least_direct_gap_eV": 1.04, "density_g_per_cm3": 3.42, "volume_Å3_per_atom": 24.33, "magnetic_order": "ferromagnetic", "kind_of_order_is_decided_in_this_method": false, "net_moment_μB_per_formula_unit": 1.0, "dimensions_of_bonding": 3, "is_polar": false, "nearest_neighbours_Å": {"Cu–Cl": 2.28, "Sr–Cl": 2.93}, "neighbours": {"Sr": "9 Cl (8 at 2.93 to 3.12 and 1 at 3.63 Å)", "Cu": "6 Cl (2 at 2.28, 2 at 2.35 and 2 at 2.74 Å) [CuCl₆ octahedron, uneven bonds, angles 85 to 95°]", "Cl1": "1 Cu at 2.28 Å and 3 Sr (1 at 2.97, 1 at 2.99 and 1 at 3.63 Å)", "Cl2": "1 Cu at 2.74 Å and 3 Sr (1 at 2.93, 1 at 3.03 and 1 at 3.06 Å)", "Cl3": "1 Cu at 2.35 Å and 3 Sr (1 at 2.97, 1 at 2.98 and 1 at 3.12 Å)"}, "shortest_distances_of_other_pairs_Å": {"Sr–Cu": 3.7}, "lowest_mixture_of_other_formulas": [{"formula": "SrCl2", "space_group": "Pnma", "share_of_atoms": 0.667, "formation_energy_eV_per_atom": -2.932, "structure_is_by_analogy": true}, {"formula": "CuCl2", "space_group": "C2/m", "share_of_atoms": 0.333, "formation_energy_eV_per_atom": -0.804, "structure_is_from": "the Materials Project"}], "energy_above_that_mixture_meV_per_atom": 6}, "structure": {"cell": {"a": 6.254, "b": 7.757, "c": 10.873, "beta": 123.9}, "sites": [["Sr", "4e", 0.2878, 0.1157, 0.7396], ["Cu", "2a", 0, 0, 0], ["Cl", "4e", 0.1414, 0.0213, 0.243], ["Cl", "4e", 0.2244, 0.6812, 0.0552], ["Cl", "4e", 0.3631, 0.1532, 0.0473]], "relaxed_in": "r²SCAN+rVV10", "before_relaxation": {"source": "a calculated one from the Alexandria database", "space_group": "P2_1/c", "cell": {"a": 6.433, "b": 7.948, "c": 11.079, "beta": 124.44}, "sites": [["Sr", "4e", 0.2815, 0.1193, 0.7375], ["Cu", "2a", 0, 0, 0], ["Cl", "4e", 0.1298, 0.0256, 0.2391], ["Cl", "4e", 0.2308, 0.674, 0.0591], ["Cl", "4e", 0.3577, 0.1455, 0.0498]]}}, "notes_on_the_results": {"notes": ["The lowest orders that were compared lie within 1 meV per magnetic atom of each other, so in this method the crystal would order only below about 10 K, if at all, unless other pairs of spins couple more strongly.", "Through its 9 Cl, Sr shares faces with 2 Sr and 2 Cu, edges with 2 Sr and 1 Cu, and corners with 8 Sr and 1 Cu. Through its 6 Cl, Cu shares faces with 4 Sr, edges with 2 Sr, and corners with 2 Sr.", "The SrCl₂ in the mixture lies 9 meV per atom below a measured form, which is in space group Fm-3m (COD 1541509).", "The relaxed crystal is itself among the listed phases, one from Alexandria.", "The magnetic order is undecided, since the lowest states are too close to rank with confidence.", "The band gap is indirect, from Γ to a point near k = (0.2, 0, 0.13). Both edges of the gap belong to the minority spin. The least direct gap within one spin lies at Γ. Here k is in the reciprocal axes of the conventional cell."], "on_the_method": {"known_error": "On compounds with a large volume per atom in our tests, it missed measured formation enthalpies by 0.06 eV per atom and volumes by 1.7% on average. Its competing phases and elements may have used any of our builds. Put on one zero, their energies agreed within 0.13 meV per atom in nine of ten, but about one magnetic run in fifty ended in another state."}}, "run_times": {"relaxation_and_ground_state": ["The learned potential PET-MAD, first guess at the structure, which DFT may not use (18 atoms): 13 s on 4 vCPUs (Intel Xeon).", "r²SCAN+rVV10 single point, 11 runs (spin-polarised): from 9 s (18 atoms, 36 k-points, light settings) to 2.2 min (36 atoms, 48 k-points) on 16 vCPUs (Intel Xeon), summing to 4.7 min.", "r²SCAN+rVV10 single point (18 atoms, 24 k-points, light settings): 19 s on 4 vCPUs (Intel Xeon).", "r²SCAN+rVV10 relaxation (18 atoms, 24 k-points, spin-polarised, 5 steps): 24 s on 16 vCPUs (Intel Xeon).", "r²SCAN+rVV10 single point with band energies, 2 runs (18 atoms, 96 k-points, spin-polarised): 25 s (bands at 15 k-points) and 69 s (bands at 74 k-points) on 16 vCPUs (Intel Xeon).", "Together these used 1.8 vCPU-hours."]}}